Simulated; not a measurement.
{"formula": "InPuBr4", "space_group": "C2/c", "property": "Bader charges", "method": {"name": "r²SCAN+U (U = 1 eV on Pu), with Bader's analysis of the density", "program": "our DFT code", "known_error": "In our tests on over 100 crystals, our DFT code's and VASP's mean charges of an element differed by 0.01 e in the median, and by about 0.3 e at most, in perchlorates, where our DFT code's match a calculation with all the electrons."}, "notes": ["A Bader charge is not an oxidation state: in a salt it's usually smaller, and in an alloy it also counts how the atoms share the space.", "Our own script averages the atoms' charges, and gives any maximum of the density on a bond between two like atoms of a non-metal or metalloid to those atoms.", "The values leave out spin–orbit coupling.", "The remaining notes are on the crystal's structure and ground state.", "r²SCAN+U can choose the wrong magnetic order, or give one to a crystal that really has none."], "caution": "The crystal's structure or ground state is in some doubt; see the notes after the results.", "structure": {"cell": {"a": 9.932, "b": 15.458, "c": 7.278, "beta": 126.25}, "sites": [["In", "4e", 0, 0.1504, 0.25], ["Pu", "4e", 0, 0.5863, 0.25], ["Br", "8f", 0.1603, 0.2839, 0.6702], ["Br", "8f", 0.2187, 0.463, 0.2301]], "relaxed_in": "r²SCAN+U (U = 1 eV on Pu)", "starting_structure": "a calculated one from the Alexandria database"}, "values": {"mean_charges_e": {"In": 0.78, "Pu": 1.95, "Br": -0.68}, "mean_basin_volumes_Å3": {"In": 32.8, "Pu": 22.2, "Br": 40.2}}, "ground_state": {"method": "r²SCAN+U", "program": "our DFT code", "energy_above_hull_meV_per_atom": 17, "magnetic_order": "ferromagnetic", "kind_of_order_is_decided_in_this_method": false}, "notes_on_the_results": {"notes": ["The basins leave out 4% of the cell, where the density is under 0.001 electrons per bohr³.", "The remaining notes are on the crystal's structure and ground state.", "The ground state's moments on plutonium are the spins alone, without the orbital moments that spin–orbit coupling brings. The real moments on plutonium, and their order, may be quite different, or they may vanish.", "The magnetic order is undecided, since the lowest states are too close to rank with confidence.", "The gap depends on the order: in r²SCAN+U and on the same k-points, another state, with opposed spins and no net moment, has a gap that is 0.15 eV wider."]}, "run_times": {"this_property": ["Our DFT code, r²SCAN+U single point with Bader charges (12 atoms, 90 k-points, spin-polarised): 57 s on 16 vCPUs (Intel Xeon)."]}}